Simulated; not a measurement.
{"formula": "NdCoC2", "space_group": "Cc", "property": "surface energy and work function", "of": {"face": "(0 0 1)", "terminations": ["half a plane of Nd, with Co at 1.40 Å beneath it as cut", "half a plane of Nd, with C at 0.53 Å beneath it as cut"]}, "method": {"name": "r²SCAN on a slab", "program": "our DFT code", "known_error": "In our r²SCAN tests on four faces of Fe and Ni, work functions were 0.25 to 1.0 eV too low, and Fe's mean surface energy matched measurement; other magnets' are untested."}, "notes": ["The slab was started in the crystal's magnetic order, and no other was tried at the face.", "The surface stress is rough: in our test on one face of a metal, it went from 0.8 to 1.9 N/m with the mesh and the thickness.", "The cut leaves half of one plane on each side, and a face that ends in a whole plane can have very different values.", "The cut breaks 27.9 Nd–C (2.71 to 2.75 Å), 20.9 Nd–Co (3.01 to 3.04 Å) and 7.0 Co–C (1.93 Å) bonds per nm², for the two new faces together.", "The slab's two sides differ, so its energy and stress are their means, and any pair of numbers is in the order of the terminations.", "The slab is bare and stoichiometric. A learned potential (PET-OMat) chose its cut and starting positions, from which r²SCAN relaxed it, with its middle held. A reconstruction may have been missed, and no other thickness was tried.", "The remaining notes are on the crystal's structure and ground state.", "Nd is calculated as trivalent, with its 4f electrons held in the core, so their moment and levels are left out. Its PAW file is pslibrary's, regenerated with an added f projector that was set by agreement with VASP."], "caution": "Some of these results are doubtful; see the notes after them.", "values": {"mean_surface_energy_J_per_m2": 2.32, "work_function_eV": [2.72, 2.18], "mean_tensile_surface_stress_averaged_over_directions_N_per_m": -0.1, "outer_atoms_move_out_from_slab_middle_A": [{"Nd": -0.23}, {"Nd": -0.03}]}, "structure": {"cell": {"a": 5.352, "b": 5.358, "c": 7.361, "beta": 101.84}, "sites": [["Nd", "4a", 0, 0.0731, 0], ["Co", "4a", 0.0567, 0.4293, 0.6949], ["C", "4a", 0.3295, 0.1803, 0.7731], ["C", "4a", 0.4828, 0.0757, 0.9268]], "relaxed_in": "r²SCAN", "starting_structure": "a calculated one from the Materials Project", "slab": {"atoms": 64, "thickness_A": 14.4, "surface_cell": {"a": 7.57, "b": 7.57, "gamma": 90.1}}}, "ground_state": {"method": "r²SCAN", "program": "our DFT code", "energy_above_hull_meV_per_atom": 0, "magnetic_order_without_4f_moments": "antiferromagnetic", "kind_of_order_is_decided_in_this_method": false}, "notes_on_the_results": {"notes": ["Those differ slightly, which adds to the error of any difference between the runs, and can by itself fail a check.", "The final run leaves forces of up to 0.24 eV/Å, so the slab isn't fully relaxed.", "The final run lies 0.02 J/m² below the end of the relaxation, so it may be in another state of its spins or orbitals, in which the atoms weren't relaxed.", "Another cut of this face, which the learned potential puts about as low or lower, wasn't calculated to the end or failed a check.", "The remaining notes are on the crystal's structure and ground state.", "The magnetic order is undecided, since the lowest states are too close to rank with confidence. Only some starts reach its moments, and DFT often gives such a metal moments that the real one lacks, so this one's may not be real. In the real crystal, ordered 4f spins can induce such weak moments, and set their order."]}, "run_times": {"this_property": ["The learned potential PET-OMat, first guess at the structure, which DFT may not use (16 atoms): 8 s on 4 vCPUs (AMD EPYC).", "The learned potential PET-OMat, screening and relaxations of candidate slabs, 4 runs (at most 96 atoms): from 91 s (1 face) to 5.6 min (13 faces) on 16 vCPUs (AMD EPYC), summing to 12 min.", "Our DFT code, r²SCAN relaxation in a fixed cell, 4 runs (spin-polarised, cell with vacuum): from 5.3 min (32 atoms, 35 k-points, 5 steps) to 11 min (48 atoms, 25 k-points, 6 steps) on 16 vCPUs, summing to 31 min.", "Our DFT code, r²SCAN single point, 9 runs (spin-polarised): from 36 s (16 atoms, 1,144 k-points) to 40 min (64 atoms, 64 k-points, cell with vacuum) on 16 vCPUs, summing to 2.0 h.", "Our DFT code, r²SCAN relaxation in a fixed cell (64 atoms, 25 k-points, spin-polarised, cell with vacuum, 8 steps): 2.9 h on 16 vCPUs (Intel Xeon).", "Together these used 89 vCPU-hours.", "These runs were for 5 cuts of its faces together."]}}